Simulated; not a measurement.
{"formula": "Cs3BaPb2Br9", "space_group": "P-3m1", "property": "Bader charges", "method": {"name": "r²SCAN+rVV10, with Bader's analysis of the density", "program": "our DFT code", "known_error": "In our tests on over 100 crystals, our DFT code's and VASP's mean charges of an element differed by 0.01 e in the median, and by about 0.3 e at most, in perchlorates, where our DFT code's match a calculation with all the electrons."}, "notes": ["A Bader charge is not an oxidation state: in a salt it's usually smaller, and in an alloy it also counts how the atoms share the space.", "Our own script averages the atoms' charges, and gives any maximum of the density on a bond between two like atoms of a non-metal or metalloid to those atoms.", "The values leave out spin–orbit coupling.", "The remaining notes are on the crystal's structure and ground state.", "Without spin–orbit coupling, the gap in r²SCAN+rVV10 of a halide of Tl or Pb is typically about 10% too narrow.", "With spin–orbit coupling a gap in r²SCAN+rVV10 is usually too narrow, so it needn't be nearer the real one than the gap without."], "structure": {"cell": {"a": 8.325, "c": 10.876}, "sites": [["Cs", "1a", 0, 0, 0], ["Cs", "2d", "1/3", "2/3", 0.2714], ["Ba", "1b", 0, 0, 0.5], ["Pb", "2d", "1/3", "2/3", 0.8359], ["Br", "3e", 0.5, 0, 0], ["Br", "6i", 0.1633, 0.8367, 0.689]], "relaxed_in": "r²SCAN+rVV10", "starting_structure": "a calculated one from the Alexandria database"}, "values": {"mean_charges_e": {"Cs": 0.89, "Ba": 1.54, "Pb": 1.2, "Br": -0.73}, "mean_basin_volumes_Å3": {"Cs": 44.1, "Ba": 27.7, "Pb": 23.9, "Br": 44.8}}, "ground_state": {"method": "r²SCAN+rVV10", "program": "our DFT code", "energy_above_hull_meV_per_atom": 72, "magnetic_order": "none"}, "notes_on_the_results": {"notes": ["The basins leave out 6% of the cell, where the density is under 0.001 electrons per bohr³."]}, "run_times": {"this_property": ["Our DFT code, r²SCAN+rVV10 single point with Bader charges (15 atoms, 72 k-points): 76 s on 4 vCPUs (Intel Xeon)."]}}